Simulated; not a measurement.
{"formula": "Na3LiMn2O6", "space_group": "C2/m", "property": "magnetocrystalline anisotropy and orbital moments", "method": {"name": "r²SCAN with spin–orbit coupling, in the projected form, by second variation", "program": "dft", "known_error": "On insulators with first-row d³ or high-spin d⁵ ions in our tests, it missed the measured anisotropy by up to 0.35 meV per magnetic atom. On eight of those in the DFT code, second variation missed by up to 0.13 meV, which was half of that crystal's measured value, and gave the wrong sign for one with a tiny anisotropy. r²SCAN has no unique form for spins that can tilt. On 60 random magnets with small cells, in the DFT code but with older PAW data and coarser k-meshes, the spin–orbit part in its multicollinear form, which we trust less, differed from the projected form's by a median of 21%, and had the other sign for 6. In the projected form, second variation came within 10% of self-consistent runs for 56 of the 58 of those that had both."}, "notes": ["Spin–orbit coupling is added to the collinear state by second variation. In r²SCAN the spin moments within atomic spheres are Mn ±2.53 μB. This calculation leaves out the U, so its moments and gap differ from the ground state's. Without spin–orbit coupling, and on a rough k-mesh, the gap is about 2.5 eV.", "The anisotropy is for 0 K, and includes the dipolar energy. We haven't tested the orbital moments against measurements.", "The remaining notes are on the crystal's structure and ground state.", "In our tests on oxides, the gap in r²SCAN with a U missed measured ones by 0.5 eV on average, and was about as often too wide as too narrow.", "r²SCAN+U can choose the wrong magnetic order, or give one to a crystal that really has none."], "caution": "The crystal's structure or ground state is in some doubt; see the notes after the results.", "values": {"anisotropy_constant_MJ_per_m3": 0.16, "anisotropy_energy_meV_per_magnetic_atom": 0.06, "easy_axis": "[0.29 0 1]", "hard_axis": "b", "direction_is_clear_of_the_known_error": false, "orbital_moments_μB": {"spins along [0.29 0 1]": {"Mn": -0.013}, "spins along a": {"Mn": -0.014}}}, "structure": {"cell": {"a": 5.157, "b": 8.952, "c": 5.352, "beta": 106.49}, "sites": [["Na", "2a", 0, 0, 0], ["Na", "4h", 0, 0.1561, 0.5], ["Li", "2d", 0, 0.5, 0.5], ["Mn", "4g", 0, 0.3327, 0], ["O", "4i", 0.3227, 0, 0.7838], ["O", "8j", 0.2504, 0.3132, 0.7961]], "relaxed_in": "r²SCAN+U (U = 1.7 eV on Mn)", "starting_structure": "a calculated one from the Open Quantum Materials Database"}, "ground_state": {"method": "r²SCAN+U", "program": "dft", "energy_above_hull_meV_per_atom": 47, "magnetic_order": "antiferromagnetic"}, "notes_on_the_results": {"notes": ["In the calculated order, spins are opposed in all of the Mn–Mn pairs at 2.97 Å and in all at 2.99 Å. The real crystal's pattern can be another.", "The easiest direction comes out as [0.29 0 1]. Spins along a cost 0.060 meV per magnetic atom more, and along b, the hardest, 0.062. The barrier between the first two is K = 0.163 MJ/m³, to within about 0.003 from the k-points and their smearing. In our tests on insulators semilocal functionals have missed by as much as this K, so which direction is easiest is in some doubt.", "In meV per magnetic atom, the energy along a less that along [0.29 0 1] is made of +0.0319 from spin–orbit coupling in second variation and +0.0283 from the dipolar fields between the atoms (without a sample's shape). Half the change in each element's spin–orbit energy is Na −0.0001, Li +0.0000, Mn +0.0276, O +0.0046. That splits what two elements cause together equally between them, and would add up to the first part if second order were exact.", "Orbital moments are means over a site's atoms, projected on orthogonalised (Löwdin) atomic orbitals, in second variation, and positive where parallel to the atom's spin.", "The dipolar part is summed over the spin density of the run without spin–orbit coupling. It leaves out each atom's field on itself, taking an atom to be all the points that lie nearest to it. With touching spheres as the atoms, it would be +0.0313 meV per magnetic atom, in place of +0.0283.", "In its projected form, r²SCAN sees the spin density only along the direction that is being tested, so a tilt of the spins away from that direction has no exchange field.", "The finest k-mesh has 720 points, with a smearing of 0.05 eV. The directions are compared by their free energies at that smearing. The PAW data and the cutoff, of 594 eV, are the defaults of the DFT code.", "The remaining notes are on the crystal's structure and ground state.", "The crystal lies 47 meV per atom above another structure of this formula, one from Alexandria in space group C2/m too but with its atoms arranged differently."]}, "run_times": {"this_property": ["r²SCAN single point (12 atoms, 90 k-points, spin-polarised): 25 s on 4 vCPUs (Intel Xeon).", "NumPy and SciPy, dipolar sum over the spin density: 8 s on 4 vCPUs (Intel Xeon).", "r²SCAN single point with force-theorem magnetic anisotropy, continued from the converged state (12 atoms, 90 k-points, 720-point k-mesh for the non-self-consistent bands, spin-polarised): 3.6 min on 4 vCPUs (Intel Xeon).", "Together these used 17 vCPU-minutes."]}}